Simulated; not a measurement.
{"formula": "Ce2Ru2Al", "space_group": "Cmce", "property": "Bader charges", "method": {"name": "r²SCAN, with Bader's analysis of the density", "program": "our DFT code", "known_error": "In our tests on over 100 crystals, our DFT code's and VASP's mean charges of an element differed by 0.01 e in the median, and by about 0.3 e at most, in perchlorates, where our DFT code's match a calculation with all the electrons."}, "notes": ["A Bader charge is not an oxidation state: in a salt it's usually smaller, and in an alloy it also counts how the atoms share the space.", "Our own script averages the atoms' charges, and gives any maximum of the density on a bond between two like atoms of a non-metal or metalloid to those atoms.", "Electrons between the atoms, as in an electride, count as an atom's unless the density has a maximum there.", "The remaining notes are on the crystal's structure and ground state.", "r²SCAN leaves the 4f electron of trivalent Ce at the Fermi level, which can make an insulator a metal. A partly filled 4f shell has several states in r²SCAN, and a calculation can end in one that is up to 0.1 eV per atom above the lowest."], "caution": "The crystal's structure or ground state is in some doubt; see the notes after the results.", "values": {"mean_charges_e": {"Ce": 1.12, "Ru": -1.7, "Al": 1.17}, "mean_basin_volumes_Å3": {"Ce": 20.8, "Ru": 24.5, "Al": 11.9}}, "structure": {"cell": {"a": 5.882, "b": 10.481, "c": 6.644}, "sites": [["Ce", "8f", 0, 0.1583, 0.4292], ["Ru", "8e", 0.25, 0.378, 0.25], ["Al", "4a", 0, 0, 0]], "relaxed_in": "r²SCAN", "starting_structure": "a calculated one from the Materials Project"}, "ground_state": {"method": "r²SCAN", "program": "our DFT code", "energy_above_hull_meV_per_atom": 67, "magnetic_order": "ferromagnetic", "kind_of_order_is_decided_in_this_method": false}, "notes_on_the_results": {"notes": ["The remaining notes are on the crystal's structure and ground state.", "The magnetic order is undecided, since the lowest states are too close to rank with confidence. DFT often gives a metal weak moments that the real one lacks, so this one's may not be real."]}, "run_times": {"this_property": ["Our DFT code, r²SCAN single point with Bader charges (10 atoms, 480 k-points, spin-polarised): 1.8 min on 16 vCPUs (AMD EPYC)."]}}